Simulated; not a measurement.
{"formula": "CrAsS", "space_group": "Pca2_1", "property": "magnetic ordering temperature, exchange couplings and magnons", "method": {"name": "r²SCAN linear response, with a classical Monte Carlo", "program": "The DFT code and UppASD 6.0.2", "known_error": "On insulators it came within a fifth of the measured ordering temperature for 10 of 16 in our first test, but within a quarter for only 3 of 11 in a second, where it gave 0.5 to 5 times the measured one."}, "notes": ["The spins are turned slightly, with all the electrons free to relax, and the energy is mapped on E = −Σ J e·e over pairs of unit vectors, so a positive J favours parallel spins.", "The magnons are from linear spin-wave theory without anisotropy.", "The response is on a k-mesh of 125 points, with 132 empty bands and a smearing of 0.05 eV.", "The Curie–Weiss temperature is much rougher than an ordering temperature, and can have the wrong sign where couplings compete.", "A coupling's neighbours are the number of such pairs that an atom of its first site has, on average.", "With the same couplings, quantum spins S would have mean-field and Curie–Weiss temperatures (S + 1)/S times as large as these classical ones.", "For Cr, Mn, Fe and Ni, r²SCAN's couplings are about 1.1 to 1.7 times too strong (judging by Alaei et al., arXiv:2504.15764). Classical spins order too low, which partly hides that in the temperature.", "The remaining notes are on the crystal's structure and ground state.", "r²SCAN can choose the wrong magnetic order, or give one to a crystal that really has none."], "caution": "The crystal's structure or ground state is in some doubt; see the notes after the results.", "structure": {"cell": {"a": 5.943, "b": 5.96, "c": 5.939}, "sites": [["Cr", "4a", 0.0067, 0.2388, 0], ["As", "4a", 0.1146, 0.6366, 0.111], ["S", "4a", 0.1088, 0.1387, 0.3884]], "relaxed_in": "r²SCAN", "starting_structure": "a guess, made by putting other elements into a known structure and scaling its cell"}, "values": {"curie_temperature_K": 489, "mean_field_temperature_K": 614, "curie_weiss_temperature_K": 614, "model_keeps_the_order": true, "magnon_bandwidth_meV": 143, "spin_wave_stiffness_meV_Å2": 333, "exchange_stiffness_pJ_per_m": 7.6, "mean_spins_with_what_they_induce_μB": {"Cr": 3.0}, "chief_couplings": [{"pair": "Cr–Cr", "distance_Å": 4.11, "neighbours": 4, "J_meV": 9.5}, {"pair": "Cr–Cr", "distance_Å": 4.15, "neighbours": 2, "J_meV": 9.7}, {"pair": "Cr–Cr", "distance_Å": 4.26, "neighbours": 2, "J_meV": 16.8}, {"pair": "Cr–Cr", "distance_Å": 4.3, "neighbours": 4, "J_meV": 15.3}, {"pair": "Cr–Cr", "distance_Å": 5.94, "neighbours": 2, "J_meV": 1.2}, {"pair": "Cr–Cr", "distance_Å": 5.94, "neighbours": 2, "J_meV": 0.7}, {"pair": "Cr–Cr", "distance_Å": 5.96, "neighbours": 2, "J_meV": 1.2}]}, "ground_state": {"method": "r²SCAN", "program": "dft", "energy_above_hull_meV_per_atom": 55, "magnetic_order": "ferromagnetic"}, "notes_on_the_results": {"notes": ["In this calculation it is an insulator. The moment on As (0.11 μB) counts as induced, and not as a spin.", "All of one atom's couplings add up to: Cr +159 meV. The model fades them out between 7 and 14 Å, and each sum is of the faded ones, though the chief couplings are given whole.", "In the model this order is stable against every small turn, so no spiral, canting or other order lies lower.", "The remaining notes are on the crystal's structure and ground state.", "Without a U, the gap in r²SCAN of a compound with moments on an open d shell can be several times too narrow."]}, "run_times": {"this_property": ["r²SCAN single point (12 atoms, 96 k-points, spin-polarised, light settings): 19 s on 4 vCPUs (AMD EPYC).", "r²SCAN single point with exchange couplings (12 atoms, 5×5×5 k-mesh, spin-polarised): 3.1 min on 16 vCPUs (AMD EPYC).", "UppASD, classical Heisenberg Monte Carlo temperature scan with the model's ground state and spin waves (4 spins and 432 couplings per cell, supercells of some thousands of spins): 20 s on 16 vCPUs (Intel Xeon).", "Together these used 56 vCPU-minutes."]}}